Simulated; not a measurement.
{"formula": "LuNiSi3", "space_group": "Cmmm", "property": "sound speeds, the Debye temperature, and rough estimates of the thermal conductivity", "method": {"name": "Christoffel's equation for sound, starting from the crystal as relaxed in vdW-DF3-opt2", "program": "VASP 6.6.1", "run_in": "vdW-DF3-opt2", "by_quantity": ["Debye temperature, longitudinal speed of sound, transverse speed of sound: vdW-DF3-opt2, from the elastic constants"], "in_general": "The elastic constants, from strained cells in the ground state's own method, give the speeds and the Debye temperature. Cahill's model gives the conductivity of a glass, and Slack's formula a rough one for the crystal, with no scattering calculated and the anharmonicity guessed from Poisson's ratio. In our test on 51 measured crystals, with r²SCAN's elastic constants, Slack's was typically off by a factor of 2.6, either way. The ground state's own program gives the stresses. Our own scripts fit the elastic constants to them, and apply the published formulas."}, "caution": "Some of these results are doubtful; see the notes after them.", "structure": {"cell": {"a": 3.904, "b": 20.845, "c": 3.896}, "sites": [["Lu", "4i", 0, 0.1695, 0], ["Ni", "4j", 0, 0.3887, 0.5], ["Si", "4i", 0, 0.4434, 0], ["Si", "4j", 0, 0.0567, 0.5], ["Si", "4j", 0, 0.2819, 0.5]], "relaxed_in": "vdW-DF3-opt2", "starting_structure": "a calculated one, made by putting other elements into a structure from the Materials Project or the Crystallography Open Database and relaxing it with the learned potential PET-OMat"}, "values": {"longitudinal_sound_speed_of_a_polycrystal_in_km/s": 5.91, "shear_sound_speed_of_a_polycrystal_in_km/s": 3.52, "Debye_mean_of_the_sound_speeds_in_km/s": 3.89, "highest_sound_speed_in_any_direction_in_km/s": 6.66, "lowest_sound_speed_in_any_direction_in_km/s": 3.31, "acoustic_impedance_of_a_polycrystal_in_MRayl": 39.4, "Debye_temperature_from_the_elastic_constants_in_K": 461, "least_lattice_thermal_conductivity_at_300_K_by_Cahill's_model_in_W/(m_K)": 1.0, "lattice_thermal_conductivity_at_300_K_by_Slack's_formula_in_W/(m_K)": null}, "notes_on_the_results": {"notes": ["Sound, from the elastic constants by VASP's vdW-DF3-opt2: in a polycrystal 5.91 km/s lengthwise and 3.52 in shear, from a bulk modulus of 122 GPa, a shear modulus of 82.7 GPa and a density of 6.66 g/cm³. Its acoustic impedance is 39.4 MRayl.", "The three waves' speeds in km/s are 5.88, 3.65 and 3.31 along a; 6.66, 3.65 and 3.35 along b; 5.59, 3.35 and 3.31 along c. Over all directions they range from 3.31 to 6.66.", "Debye temperature: 461 K, from a mean speed of 3.89 km/s, which is over the single crystal's directions and weights the slowest waves most.", "Cahill's model gives 1.00 W/(m K) at 300 K for the conductivity that its lattice would have as a glass, which is roughly the least that it could have.", "In vdW-DF3-opt2 it is a metal, whose electrons carry and scatter heat, so Slack's estimate is left out.", "A strain moves atoms by up to 0.07 Å, so a constant may depend on the strain's size."]}, "run_times": {"this_calculation": ["The learned potential PET-OMat, finite-difference Hessian to precondition DFT's relaxation, 7 runs (10 atoms): 8 to 11 s each on 4 vCPUs (AMD EPYC), summing to 64 s.", "VASP, vdW-DF3-opt2 relaxation in a fixed cell for the elastic constants, 7 runs (10 atoms, 15×15×15 k-mesh): from 81 min to 3.3 h (both of those: 3 steps) on 16 vCPUs (AMD EPYC), summing to 15 h.", "VASP, vdW-DF3-opt2 single point for the elastic constants (10 atoms, 15×15×15 k-mesh): 39 min on 16 vCPUs (AMD EPYC).", "Together these used 252 vCPU-hours."]}}